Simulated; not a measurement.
{"formula": "K2CaHgBr6", "space_group": "R3", "property": "spin–orbit splittings at the band edges", "method": {"name": "r²SCAN with spin–orbit coupling", "program": "dft", "known_error": "In our tests on 11 semiconductors with no atom heavier than tellurium, r²SCAN's split-off energies were typically 5% under the measured ones (in Carrier and Wei, arXiv:cond-mat/0403409), while its gaps are usually too narrow, and its spin splittings have had only one test against measurement (Sakano et al., arXiv:1205.3005)."}, "notes": ["The bands, and so the gap, were made self-consistent with spin–orbit coupling, with no atom moved.", "Coordinates of k are in the reciprocal axes of the conventional cell.", "The remaining notes are on the crystal's structure and ground state.", "The gap of a halide in r²SCAN+rVV10 is typically 25 to 35% too narrow, by our tests."], "values": {"r²SCAN_gap_without_the_coupling_eV": 2.62, "r²SCAN_gap_with_the_coupling_eV": 2.55, "valence_top_at": "near k = (0.46, 0.04, 0.42)", "conduction_bottom_at": "Γ", "valence_spin_splitting_meV": 10, "valence_spin_splitting_coefficient_α_eV_Å": 0.15, "conduction_spin_splitting_meV": 0, "conduction_spin_splitting_coefficient_α_eV_Å": "under 0.05"}, "structure": {"cell": {"a": 7.791, "c": 18.831}, "sites": [["K", "3a", 0, 0, 0], ["K", "3a", 0, 0, 0.4964], ["Ca", "3a", 0, 0, 0.7247], ["Hg", "3a", 0, 0, 0.2253], ["Br", "9b", 0.0769, 0.3377, 0.3007], ["Br", "9b", 0.081, 0.735, 0.8021]], "relaxed_in": "r²SCAN+rVV10", "starting_structure": "a calculated one from the Alexandria database"}, "ground_state": {"method": "r²SCAN+rVV10", "program": "dft", "energy_above_hull_meV_per_atom": 54, "magnetic_order": "none"}, "notes_on_the_results": {"notes": ["Without the coupling, neither edge is a threefold level that lies clear of the other bands, so no split-off energy is given.", "Spins at the valence edge: the band's two branches lie 10 meV apart. The edge lies 0.048 Å⁻¹ from the zone-boundary point k = (0.5, 0, 0.5), where time reversal makes them meet, and 1.5 meV higher than the band there. Near that point they part by 2αk, with a linear coefficient α of 0.15 eV Å roughly along [1 3 −1] and next to nothing across it. The spins keep mostly to one axis, roughly along [3 2 1]. Their component along it makes up 98% of their squared length, with each direction of k weighted by its splitting squared. The points that are equivalent to it, or nearly, have other axes, and over them all the share is 42%. Rashba's pattern makes up 58% of the spins' squared length, with the same weights.", "Spins at the conduction edge: the band's two branches lie within 1 meV of each other. Near Γ they have no splitting that is linear in k, or one with a coefficient under 0.05 eV Å. The fit gives about 0.012, which is too small to be resolved here."]}, "run_times": {"this_property": ["r²SCAN single point, 2 runs (10 atoms): 9 s (3×3×3 k-mesh) and 35 s (5×5×5 k-mesh) on 4 vCPUs (Intel Xeon).", "r²SCAN single point with band energies, 2 runs (10 atoms, 3×3×3 k-mesh): 31 s (bands at 47 k-points) and 32 s (bands at 25 k-points) on 4 vCPUs (Intel Xeon).", "r²SCAN+SOC single point with band energies (10 atoms, 3×3×3 k-mesh, with a search for the band edges over many further k-points): 24 s on 16 vCPUs (Intel Xeon).", "Together these used 14 vCPU-minutes."]}}